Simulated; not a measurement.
{"formula": "Na2LiCuBr5", "space_group": "Cmc2_1", "property": "electric field gradients and quadrupole couplings", "method": {"name": "r²SCAN+U+rVV10 (U = 3 eV on Cu)", "program": "dft", "known_error": "In our tests on 74 crystals, none a known magnet or with a U, 83 quadrupole couplings lay typically 10% from the measured ones, but small ones can be far off, and in four salts with nearly degenerate d orbitals Fe's Mössbauer splittings were mostly 1.6 to 3 times too large."}, "notes": ["The gradients are for atoms at rest. Vzz is the tensor's principal value of largest size. A coupling is the size of eQVzz/h, for the isotope's tabulated quadrupole moment Q (Stone, IAEA, INDC(NDS)-0833, 2021). A site's number counts its element's sites in the structure's order.", "The gradients are those of the magnetic state, whose order, uneven filling of the orbitals or slight distortion can give a site a gradient or an asymmetry that the structure's symmetry forbids. Where it makes a site's atoms differ, the largest is given. An NQR line leaves out the hyperfine field of that order, which would split it.", "The remaining notes are on the crystal's structure and ground state.", "In our tests on five chlorides and bromides, the gap in r²SCAN with a U was up to 1.5 eV too narrow.", "r²SCAN+U+rVV10 can choose the wrong magnetic order, or give one to a crystal that really has none."], "caution": "The crystal's structure or ground state is in some doubt; see the notes after the results.", "structure": {"cell": {"a": 3.987, "b": 19.348, "c": 11.326}, "sites": [["Na", "4a", 0, 0.0974, 0], ["Na", "4a", 0, 0.1137, 0.3611], ["Li", "4a", 0, 0.2284, 0.6825], ["Cu", "4a", 0, 0.4053, 0.1586], ["Br", "4a", 0, 0.0338, 0.7388], ["Br", "4a", 0, 0.3218, 0.3275], ["Br", "4a", 0, 0.3023, 0.0259], ["Br", "4a", 0, 0.3555, 0.6803], ["Br", "4a", 0, 0.5215, 0.4829]], "relaxed_in": "r²SCAN+U+rVV10 (U = 3 eV on Cu)", "starting_structure": "a calculated one from the Alexandria database"}, "values": {"sites": {"Na1": {"Vzz_1e21_V_per_m2": 0.38, "asymmetry": 0.24, "isotope": "23Na", "quadrupole_coupling_size_MHz": 0.956, "highest_NQR_line_MHz": 0.483}, "Na2": {"Vzz_1e21_V_per_m2": 0.55, "asymmetry": 0.23, "isotope": "23Na", "quadrupole_coupling_size_MHz": 1.39, "highest_NQR_line_MHz": 0.7}, "Li": {"Vzz_1e21_V_per_m2": -0.04, "asymmetry": 0.39, "isotope": "7Li", "quadrupole_coupling_size_MHz": 0.039, "highest_NQR_line_MHz": 0.02}, "Cu": {"Vzz_1e21_V_per_m2": 14.9, "asymmetry": 0.28, "Vzz_axis": "towards a neighbouring Br", "isotope": "63Cu", "quadrupole_coupling_size_MHz": 79.1, "highest_NQR_line_MHz": 40.0}, "Br1": {"Vzz_1e21_V_per_m2": -23.0, "asymmetry": 0.34, "isotope": "79Br", "quadrupole_coupling_size_MHz": 172, "highest_NQR_line_MHz": 87.6}, "Br2": {"Vzz_1e21_V_per_m2": 22.1, "asymmetry": 0.04, "isotope": "79Br", "quadrupole_coupling_size_MHz": 165, "highest_NQR_line_MHz": 82.4}, "Br3": {"Vzz_1e21_V_per_m2": 18.7, "asymmetry": 0.44, "isotope": "79Br", "quadrupole_coupling_size_MHz": 140, "highest_NQR_line_MHz": 72.0}, "Br4": {"Vzz_1e21_V_per_m2": 2.0, "asymmetry": 0.09, "isotope": "79Br", "quadrupole_coupling_size_MHz": 15.0, "highest_NQR_line_MHz": 7.49}, "Br5": {"Vzz_1e21_V_per_m2": 28.8, "asymmetry": 0.02, "isotope": "79Br", "quadrupole_coupling_size_MHz": 215, "highest_NQR_line_MHz": 108}}}, "ground_state": {"method": "r²SCAN+U+rVV10", "program": "dft", "energy_above_hull_meV_per_atom": 51, "magnetic_order": "antiferromagnetic"}, "notes_on_the_results": {"notes": ["By Löwdin's projections, Cu's d orbitals hold 9.56 electrons, and dxy + dx²−y² − (dxz + dyz)/2 − dz² is +0.39, with z along the axis of Vzz. These counts move charge from anions to cations, so they compare only between sites with like neighbours, and to about 0.03 electron. A positive imbalance makes Vzz more positive, but uneven p orbitals, which aren't counted, often outweigh it.", "The remaining notes are on the crystal's structure and ground state.", "The crystal's relaxation moved far from the starting structure.", "The electrons with a U may settle in several states, and this is the lowest that a search found in this cell."]}, "run_times": {"this_property": ["r²SCAN+U+rVV10 single point with electric field gradients (18 atoms, 120 k-points, spin-polarised): 85 s on 16 vCPUs (Intel Xeon).", "r²SCAN+U+rVV10 single point (18 atoms, 120 k-points, spin-polarised): 1.9 min on 16 vCPUs (Intel Xeon).", "Together these used 54 vCPU-minutes."]}}